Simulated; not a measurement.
{"material": "amorphous Sb₃₆As₂₈Se₃₆", "nominal_atomic_percent": {"As": 28.0, "Sb": 36.0, "Se": 36.0}, "how_its_cells_were_made": "A learned potential (a NEP) cooled 6 melts of about 100 atoms (starting temperature 1200 K) at 0.7 K/ps, under 0.3 GPa, and another, PET-MAD, annealed them. VASP, in r²SCAN+rVV10 without spin, then relaxed each glass's atoms and volume at 0 K. The melts were cooled under a load, which was chosen to bring six trial glasses near their measured densities. So fast a quench leaves more disorder than a real glass has, and the composition may really crystallise or unmix.", "cell": "Number 4 of 6. One cell's values scatter about the glass's.", "atoms_in_the_cell": {"As": 28, "Sb": 36, "Se": 36}, "structure": {"method": "A learned potential's quench, last relaxed in r²SCAN+rVV10 by our DFT code.", "cubic_cell_side_angstrom": 14.288, "positions_angstrom": {"As": [[3.75, 1.04, 6.94], [2.07, 12.22, 6.59], [10.22, 1.32, 12.3], [14.14, 9.17, 0.59], [2.27, 13.9, 8.39], [8.73, 7.25, 6.06], [6.28, 8.11, 11.15], [13.97, 6.94, 1.55], [9.68, 2.4, 10.15], [7.28, 5.72, 8.71], [1.75, 10.37, 8.19], [14.06, 12.54, 5.79], [5.52, 13.64, 7.27], [11.42, 7.84, 12.83], [9.01, 4.52, 11.32], [11.32, 9.56, 10.16], [5.73, 2.58, 4.23], [8.43, 7.54, 3.63], [9.98, 3.58, 13.35], [10.9, 7.67, 3.16], [10.68, 11.4, 11.64], [13.77, 8.51, 12.52], [4.21, 10.32, 8.56], [11.89, 0.96, 3.85], [6.03, 5.03, 4.77], [12.78, 11.43, 12.94], [5.44, 5.91, 10.42], [4.32, 12.73, 9.24]], "Sb": [[10.76, 1.94, 6.08], [11.59, 3.35, 2.46], [8.13, 10.8, 12.51], [8.08, 13.87, 3.5], [2.71, 6.63, 3.45], [9.76, 9.63, 6.73], [1.35, 8.14, 6.71], [11.5, 5.9, 5.17], [3.76, 9.32, 11.07], [10.78, 13.14, 2.62], [6.26, 2.84, 1.65], [6.15, 7.94, 13.84], [3.08, 2.67, 4.39], [6.5, 4.15, 12.24], [2.95, 11.59, 0.27], [7.12, 0.89, 8.81], [12.46, 4.24, 12.35], [3.57, 5.17, 5.87], [10.79, 13.61, 10.06], [8.1, 10.25, 3.33], [1.75, 6.2, 10.16], [2.74, 13.4, 12.36], [12.76, 11.19, 8.38], [4.2, 3.19, 8.58], [12.38, 2.54, 9.96], [0.2, 0.5, 4.3], [12.75, 13.79, 14.27], [13.85, 10.64, 3.88], [4.27, 11.09, 4.88], [7.7, 0.43, 12.62], [0.15, 4.06, 7.16], [11.53, 6.26, 0.9], [1.46, 1.76, 0.55], [5.17, 12.92, 1.62], [0.6, 6.14, 13.11], [3.9, 4.73, 0.19]], "Se": [[5.23, 6.43, 2.86], [13.31, 8.76, 5.72], [0.41, 0.49, 12.65], [7.57, 5.76, 14.02], [9.12, 9.26, 9.21], [7.7, 13.17, 10.46], [5.58, 10.16, 2.69], [0.24, 13.11, 1.74], [13.38, 4.46, 4.04], [10.7, 12.63, 7.66], [3.68, 13.37, 3.73], [11.27, 11.43, 4.44], [1.12, 3.66, 9.59], [2.2, 4.13, 2.18], [0.01, 1.47, 6.89], [9.7, 3.97, 4.75], [11.94, 10.27, 0.65], [6.57, 7.45, 7.16], [13.37, 13.0, 10.16], [8.53, 1.52, 1.79], [14.18, 7.33, 8.79], [5.22, 1.66, 10.47], [8.46, 9.14, 0.15], [2.36, 3.32, 12.9], [8.58, 0.57, 5.85], [1.71, 11.47, 11.11], [2.38, 9.52, 4.01], [13.27, 2.67, 0.56], [12.02, 4.36, 8.11], [7.65, 10.85, 5.86], [6.61, 3.7, 7.49], [4.67, 1.1, 0.56], [2.96, 7.09, 13.95], [11.58, 6.28, 10.97], [8.36, 12.75, 14.19], [4.94, 10.88, 12.86]]}}, "density": {"method": "The volume that VASP's r²SCAN+rVV10 gave after the learned potential's quench.", "known_error": "It was about 4% under the measured density in 32 chalcogenide glasses and films.", "g_per_cm3": 5.31}, "thermal_conductivity": {"method": "Calculated by the harmonic theory of Allen and Feldman, in r²SCAN+rVV10 without spin, by our plane-wave PAW DFT code. That relaxed the cell's atoms again at its volume, to 0.003 eV/Å, and found its force constants by perturbation theory, at 300 eV and Γ. They were interpolated to 4×4×4 wavevectors, with the long-ranged forces of the Born charges. A mode's diffusivity sums its couplings to the others by the heat flux, and we gave that sum's delta function a Gaussian's standard deviation of 0.35 meV, which is four spacings of the lower half of the modes. The modes have Bose–Einstein statistics, and the structure is frozen at every temperature. Anharmonicity, the long free paths of sound waves, any electrons' heat and a film's interfaces are left out.", "known_error": "It usually reads low, and it failed its check on changes. For about 35 chalcogenide glasses and films at room temperature, it gave a median of about 0.75 of the measured value, and 0.6 to 1.15 for eight in ten. Most bulk selenides read about 0.7, as did Ge₂Sb₂Te₅, the best-measured film, while one laboratory's films and two Te-rich glasses mostly read high. It followed the changes among bulk Ge–Ga–Se glasses, but among like tellurides it did worse than assuming none. Other temperatures are unchecked, and many such glasses soften or crystallise below 600 K.", "at_300_k_w_per_m_k": 0.172, "along_x_y_and_z_at_300_k_w_per_m_k": [0.165, 0.188, 0.162], "by_temperature_w_per_m_k": {"100 K": 0.156, "150 K": 0.165, "200 K": 0.169, "250 K": 0.171, "300 K": 0.172, "400 K": 0.173, "500 K": 0.173, "600 K": 0.174}}, "dielectric_response": {"method": "Perturbation theory in r²SCAN+rVV10 by our DFT code, on one shifted k-point, with the ions' part from the harmonic modes at Γ. One soft mode can dominate that part in a cell.", "known_error": "These weren't checked against measurements, and defect levels in a quenched cell's gap can inflate them. In 99 chalcogenide cells the electronic constant was a median 6% above that of a method in VASP, and the static one 9%. In this cell, the program warned that the k-points may be too few for this response.", "electronic_dielectric_constant": 16.9, "static_dielectric_constant": 42.9, "mean_born_charges_e": {"As": -0.13, "Sb": 2.5, "Se": -2.4}}, "run_times": ["r²SCAN+rVV10 relaxation, perturbation theory with a field and Allen–Feldman sums in our DFT code (100 atoms): 974 s on 16 vCPUs (AMD EPYC)."]}